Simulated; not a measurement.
{"formula": "NiGa2Cl8", "space_group": "C2/c", "property": "infrared spectrum", "method": {"name": "r²SCAN+U+rVV10 (U = 2.4 eV on Ni), from the harmonic vibrations at Γ and the Born charges, with those charges from Berry phases, and with the electronic permittivity in HSE06", "program": "dft", "known_error": "In our tests of r²SCAN on 200 measured infrared and Raman lines of 41 crystals, half of the frequencies were within 1.6% and nine in ten within 7%, soft ones worst, but no intensity was compared with a measurement; none of those tests was on a magnet."}, "notes": ["In our tests HSE06's electronic permittivity was 5% below the measured one in MnO, and 7 to 25% below PBEsol+U's in four oxides.", "By symmetry, the optical modes are 16Ag + 17Bg, seen in Raman spectra alone; and 15Au + 15Bu, seen in infrared spectra alone.", "Only a few kinds of bond are examined in naming a mode's motion, so it may also stretch others.", "The lines are at their harmonic, transverse frequencies. Stability away from Γ wasn't calculated. Intensities are areas, averaged over directions and for a mole of the formula as it's written. A relative one has the largest as 100, and is null where symmetry forbids the line. Brackets give the direction of the field that is absorbed. Only the main shares of the kinetic energy are given.", "The remaining notes are on the crystal's structure and ground state.", "In our tests on five chlorides and bromides, the gap in r²SCAN with a U was up to 1.5 eV too narrow.", "r²SCAN+U+rVV10 can choose the wrong magnetic order, or give one to a crystal that really has none."], "caution": "Some of these results are doubtful; see the notes after them.", "structure": {"cell": {"a": 16.853, "b": 7.423, "c": 11.56, "beta": 131.81}, "sites": [["Ni", "4e", 0, -0.0078, 0.25], ["Ga", "8f", 0.0881, 0.2533, 0.5358], ["Cl", "8f", 0.0735, 0.223, 0.1963], ["Cl", "8f", 0.0866, 0.248, 0.725], ["Cl", "8f", 0.1557, 0.0057, 0.5227], ["Cl", "8f", 0.1654, 0.4938, 0.5565]], "relaxed_in": "r²SCAN+U+rVV10 (U = 2.4 eV on Ni)", "starting_structure": "a calculated one from the Materials Project"}, "values": {"infrared_active_lines": 30, "strongest_line_cm-1": 360, "its_intensity_km_per_mol": 233, "total_intensity_km_per_mol": 1347, "highest_polar_longitudinal_frequency_cm-1": 436, "lines": [{"frequency_cm-1": 55, "symmetry": "Bg", "relative_intensity": null, "raman_active": true, "kinetic_energy": "Cl 73%, Ni 20%", "motion": "turns GaCl₄ groups"}, {"frequency_cm-1": 56, "symmetry": "Bg", "relative_intensity": null, "raman_active": true, "kinetic_energy": "Cl 56%, Ga 43%", "motion": "shifts GaCl₄ groups"}, {"frequency_cm-1": 57, "symmetry": "Ag", "relative_intensity": null, "raman_active": true, "kinetic_energy": "Cl 64%, Ga 29%"}, {"frequency_cm-1": 62, "symmetry": "Bu (⊥ b)", "relative_intensity": 0, "raman_active": false, "kinetic_energy": "Cl 61%, Ga 37%", "motion": "shifts GaCl₄ groups"}, {"frequency_cm-1": 62, "symmetry": "Ag", "relative_intensity": null, "raman_active": true, "kinetic_energy": "Cl 62%, Ga 26%"}, {"frequency_cm-1": 64, "symmetry": "Au (∥ b)", "relative_intensity": 0, "raman_active": false, "kinetic_energy": "Cl 57%, Ga 42%", "motion": "shifts GaCl₄ groups"}, {"frequency_cm-1": 70, "symmetry": "Bg", "relative_intensity": null, "raman_active": true, "kinetic_energy": "Cl 55%, Ga 43%", "motion": "shifts GaCl₄ groups"}, {"frequency_cm-1": 79, "symmetry": "Ag", "relative_intensity": null, "raman_active": true, "kinetic_energy": "Cl 84%", "motion": "turns GaCl₄ groups"}, {"frequency_cm-1": 80, "symmetry": "Bg", "relative_intensity": null, "raman_active": true, "kinetic_energy": "Cl 93%", "motion": "turns GaCl₄ groups"}, {"frequency_cm-1": 84, "symmetry": "Bg", "relative_intensity": null, "raman_active": true, "kinetic_energy": "Cl 69%, Ga 16%"}, {"frequency_cm-1": 84, "symmetry": "Ag", "relative_intensity": null, "raman_active": true, "kinetic_energy": "Ga 52%, Cl 48%", "motion": "shifts GaCl₄ groups"}, {"frequency_cm-1": 85, "symmetry": "Bu (⊥ b)", "relative_intensity": 0, "raman_active": false, "kinetic_energy": "Cl 94%", "motion": "turns GaCl₄ groups"}, {"frequency_cm-1": 88, "symmetry": "Au (∥ b)", "relative_intensity": 0, "raman_active": false, "kinetic_energy": "Cl 81%, Ga 19%"}, {"frequency_cm-1": 96, "symmetry": "Au (∥ b)", "relative_intensity": 0, "raman_active": false, "kinetic_energy": "Cl 98%", "motion": "turns GaCl₄ groups"}, {"frequency_cm-1": 97, "symmetry": "Bg", "relative_intensity": null, "raman_active": true, "kinetic_energy": "Cl 79%, Ga 16%"}, {"frequency_cm-1": 101, "symmetry": "Ag", "relative_intensity": null, "raman_active": true, "kinetic_energy": "Cl 89%"}, {"frequency_cm-1": 104, "symmetry": "Bu (⊥ b)", "relative_intensity": 13, "raman_active": false, "kinetic_energy": "Cl 81%", "motion": "turns GaCl₄ groups"}, {"frequency_cm-1": 106, "symmetry": "Au (∥ b)", "relative_intensity": 0, "raman_active": false, "kinetic_energy": "Cl 64%, Ga 28%"}, {"frequency_cm-1": 110, "symmetry": "Bu (⊥ b)", "relative_intensity": 6, "raman_active": false, "kinetic_energy": "Cl 83%"}, {"frequency_cm-1": 113, "symmetry": "Ag", "relative_intensity": null, "raman_active": true, "kinetic_energy": "Cl 65%, Ga 34%"}, {"frequency_cm-1": 115, "symmetry": "Bg", "relative_intensity": null, "raman_active": true, "kinetic_energy": "Cl 80%", "motion": "bends GaCl₄ groups"}, {"frequency_cm-1": 118, "symmetry": "Bu (⊥ b)", "relative_intensity": 6, "raman_active": false, "kinetic_energy": "Cl 45%, Ga 36%, Ni 19%", "motion": "bends GaCl₄ groups"}, {"frequency_cm-1": 118, "symmetry": "Ag", "relative_intensity": null, "raman_active": true, "kinetic_energy": "Cl 78%", "motion": "bends GaCl₄ groups"}, {"frequency_cm-1": 120, "symmetry": "Au (∥ b)", "relative_intensity": 4, "raman_active": false, "kinetic_energy": "Cl 82%, Ga 18%"}, {"frequency_cm-1": 134, "symmetry": "Bg", "relative_intensity": null, "raman_active": true, "kinetic_energy": "Cl 65%, Ga 18%, Ni 18%", "motion": "bends GaCl₄ groups"}, {"frequency_cm-1": 134, "symmetry": "Ag", "relative_intensity": null, "raman_active": true, "kinetic_energy": "Cl 83%", "motion": "bends GaCl₄ groups"}, {"frequency_cm-1": 137, "symmetry": "Au (∥ b)", "relative_intensity": 4, "raman_active": false, "kinetic_energy": "Cl 58%, Ga 29%", "motion": "bends GaCl₄ groups"}, {"frequency_cm-1": 138, "symmetry": "Bu (⊥ b)", "relative_intensity": 18, "raman_active": false, "kinetic_energy": "Cl 75%, Ga 17%", "motion": "bends GaCl₄ groups"}, {"frequency_cm-1": 141, "symmetry": "Bu (⊥ b)", "relative_intensity": 7, "raman_active": false, "kinetic_energy": "Cl 90%", "motion": "bends GaCl₄ groups"}, {"frequency_cm-1": 144, "symmetry": "Au (∥ b)", "relative_intensity": 0, "raman_active": false, "kinetic_energy": "Cl 87%", "motion": "bends GaCl₄ groups"}, {"frequency_cm-1": 149, "symmetry": "Bg", "relative_intensity": null, "raman_active": true, "kinetic_energy": "Cl 55%, Ni 27%, Ga 18%", "motion": "bends GaCl₄ groups"}, {"frequency_cm-1": 162, "symmetry": "Bg", "relative_intensity": null, "raman_active": true, "kinetic_energy": "Cl 81%", "motion": "bends GaCl₄ groups"}, {"frequency_cm-1": 163, "symmetry": "Au (∥ b)", "relative_intensity": 3, "raman_active": false, "kinetic_energy": "Cl 70%, Ni 18%", "motion": "bends GaCl₄ groups"}, {"frequency_cm-1": 168, "symmetry": "Bu (⊥ b)", "relative_intensity": 2, "raman_active": false, "kinetic_energy": "Cl 61%, Ni 35%"}, {"frequency_cm-1": 177, "symmetry": "Ag", "relative_intensity": null, "raman_active": true, "kinetic_energy": "Cl 84%", "motion": "bends GaCl₄ groups"}, {"frequency_cm-1": 183, "symmetry": "Ag", "relative_intensity": null, "raman_active": true, "kinetic_energy": "Cl 96%", "motion": "bends GaCl₄ groups"}, {"frequency_cm-1": 185, "symmetry": "Bu (⊥ b)", "relative_intensity": 8, "raman_active": false, "kinetic_energy": "Cl 75%, Ga 19%", "motion": "bends GaCl₄ groups"}, {"frequency_cm-1": 189, "symmetry": "Au (∥ b)", "relative_intensity": 0, "raman_active": false, "kinetic_energy": "Cl 94%", "motion": "bends GaCl₄ groups"}, {"frequency_cm-1": 191, "symmetry": "Bg", "relative_intensity": null, "raman_active": true, "kinetic_energy": "Cl 78%", "motion": "bends GaCl₄ groups"}, {"frequency_cm-1": 221, "symmetry": "Au (∥ b)", "relative_intensity": 23, "raman_active": false, "kinetic_energy": "Cl 69%, Ni 28%", "motion": "stretches Ni–Cl"}, {"frequency_cm-1": 221, "symmetry": "Bu (⊥ b)", "relative_intensity": 46, "raman_active": false, "kinetic_energy": "Cl 70%, Ni 29%", "motion": "stretches Ni–Cl"}, {"frequency_cm-1": 225, "symmetry": "Ag", "relative_intensity": null, "raman_active": true, "kinetic_energy": "Cl 61%, Ni 38%", "motion": "stretches Ni–Cl"}, {"frequency_cm-1": 230, "symmetry": "Bg", "relative_intensity": null, "raman_active": true, "kinetic_energy": "Cl 69%, Ni 25%", "motion": "stretches Ni–Cl"}, {"frequency_cm-1": 238, "symmetry": "Bu (⊥ b)", "relative_intensity": 46, "raman_active": false, "kinetic_energy": "Cl 57%, Ni 41%", "motion": "stretches Ni–Cl"}, {"frequency_cm-1": 239, "symmetry": "Bg", "relative_intensity": null, "raman_active": true, "kinetic_energy": "Cl 57%, Ni 43%", "motion": "stretches Ni–Cl"}, {"frequency_cm-1": 240, "symmetry": "Ag", "relative_intensity": null, "raman_active": true, "kinetic_energy": "Cl 88%", "motion": "bends GaCl₄ groups"}, {"frequency_cm-1": 241, "symmetry": "Au (∥ b)", "relative_intensity": 30, "raman_active": false, "kinetic_energy": "Cl 86%", "motion": "bends GaCl₄ groups"}, {"frequency_cm-1": 328, "symmetry": "Bg", "relative_intensity": null, "raman_active": true, "kinetic_energy": "Cl 88%", "motion": "stretches Ga–Cl"}, {"frequency_cm-1": 335, "symmetry": "Bu (⊥ b)", "relative_intensity": 57, "raman_active": false, "kinetic_energy": "Cl 89%", "motion": "stretches Ga–Cl"}, {"frequency_cm-1": 335, "symmetry": "Au (∥ b)", "relative_intensity": 23, "raman_active": false, "kinetic_energy": "Cl 94%", "motion": "stretches Ga–Cl"}, {"frequency_cm-1": 336, "symmetry": "Ag", "relative_intensity": null, "raman_active": true, "kinetic_energy": "Cl 71%, Ga 28%", "motion": "stretches Ga–Cl antisymmetrically"}, {"frequency_cm-1": 344, "symmetry": "Bu (⊥ b)", "relative_intensity": 53, "raman_active": false, "kinetic_energy": "Cl 68%, Ga 28%", "motion": "stretches Ga–Cl antisymmetrically"}, {"frequency_cm-1": 344, "symmetry": "Ag", "relative_intensity": null, "raman_active": true, "kinetic_energy": "Cl 96%", "motion": "stretches Ga–Cl"}, {"frequency_cm-1": 344, "symmetry": "Au (∥ b)", "relative_intensity": 14, "raman_active": false, "kinetic_energy": "Cl 72%, Ga 28%", "motion": "stretches Ga–Cl antisymmetrically"}, {"frequency_cm-1": 345, "symmetry": "Bg", "relative_intensity": null, "raman_active": true, "kinetic_energy": "Cl 73%, Ga 24%", "motion": "stretches Ga–Cl antisymmetrically"}, {"frequency_cm-1": 360, "symmetry": "Bu (⊥ b)", "relative_intensity": 100, "raman_active": false, "kinetic_energy": "Cl 69%, Ga 30%", "motion": "stretches Ga–Cl antisymmetrically"}, {"frequency_cm-1": 366, "symmetry": "Ag", "relative_intensity": null, "raman_active": true, "kinetic_energy": "Cl 66%, Ga 33%", "motion": "stretches Ga–Cl antisymmetrically"}, {"frequency_cm-1": 366, "symmetry": "Bg", "relative_intensity": null, "raman_active": true, "kinetic_energy": "Cl 67%, Ga 31%", "motion": "stretches Ga–Cl antisymmetrically"}, {"frequency_cm-1": 384, "symmetry": "Au (∥ b)", "relative_intensity": 0, "raman_active": false, "kinetic_energy": "Cl 66%, Ga 34%", "motion": "stretches Ga–Cl antisymmetrically"}, {"frequency_cm-1": 413, "symmetry": "Ag", "relative_intensity": null, "raman_active": true, "kinetic_energy": "Cl 64%, Ga 36%", "motion": "stretches Ga–Cl antisymmetrically"}, {"frequency_cm-1": 417, "symmetry": "Bu (⊥ b)", "relative_intensity": 27, "raman_active": false, "kinetic_energy": "Cl 64%, Ga 36%", "motion": "stretches Ga–Cl antisymmetrically"}, {"frequency_cm-1": 418, "symmetry": "Bg", "relative_intensity": null, "raman_active": true, "kinetic_energy": "Cl 63%, Ga 37%", "motion": "stretches Ga–Cl antisymmetrically"}, {"frequency_cm-1": 418, "symmetry": "Au (∥ b)", "relative_intensity": 86, "raman_active": false, "kinetic_energy": "Cl 64%, Ga 36%", "motion": "stretches Ga–Cl antisymmetrically"}]}, "ground_state": {"method": "r²SCAN+U+rVV10", "program": "dft", "energy_above_hull_meV_per_atom": 0, "magnetic_order": "antiferromagnetic", "kind_of_order_is_decided_in_this_method": false}, "notes_on_the_results": {"notes": ["The second strongest line, at 418 cm⁻¹, is 86% as strong as the strongest, so a small error could make them change places.", "The Born charges, as means over directions and each element's atoms, are 1.87 for Ni, 2.48 for Ga and −0.86 for Cl. A line's dipole needn't follow from the mean Born charges, since their principal values run from 1.48 to 2.28 for Ni, from 1.91 to 2.96 for Ga and from −1.89 to −0.35 for Cl.", "The remaining notes are on the crystal's structure and ground state.", "The magnetic order is undecided, since the lowest states are too close to rank with confidence."]}, "run_times": {"this_property": ["r²SCAN+U+rVV10 finite-difference Γ-point phonons with their ground state (22 atoms, 18 k-points, spin-polarised): 24 min on 16 vCPUs (Intel Xeon).", "r²SCAN+U+rVV10 single point with Berry-phase polarisation, 34 runs (22 atoms, 3×3×3 k-mesh, spin-polarised): 21 to 48 s each on 16 vCPUs (Intel Xeon), summing to 19 min.", "HSE06 single point (22 atoms, 9 k-points, spin-polarised): 94 s on 16 vCPUs (Intel Xeon).", "HSE06 DFPT permittivity and Born charges with their ground state (22 atoms, 9 k-points, further k-points of its own for the field's response, spin-polarised): 11 min on 32 vCPUs (Intel Xeon).", "Together these used 18 vCPU-hours."]}}